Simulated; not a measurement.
{"formula": "Sc3Te4", "space_group": "C2/m", "property": "Bader charges", "method": {"name": "r²SCAN+rVV10, with Bader's analysis of the density", "program": "our DFT code", "known_error": "In our tests on over 100 crystals, our DFT code's and VASP's mean charges of an element differed by 0.01 e in the median, and by about 0.3 e at most, in perchlorates, where our DFT code's match a calculation with all the electrons."}, "notes": ["Sites are numbered by element in the order of the structure's list, and are given only where an element's atoms differ by 0.05 e or more.", "A Bader charge is not an oxidation state: in a salt it's usually smaller, and in an alloy it also counts how the atoms share the space.", "Our own script averages the atoms' charges, and gives any maximum of the density on a bond between two like atoms of a non-metal or metalloid to those atoms.", "Electrons between the atoms, as in an electride, count as an atom's unless the density has a maximum there.", "The values leave out spin–orbit coupling."], "caution": "The crystal's structure or ground state is in some doubt; see the notes after the results.", "values": {"mean_charges_e": {"Sc": 1.62, "Te": -1.21}, "charges_of_unlike_sites_e": {"Sc1": 1.58, "Sc2": 1.63, "Te1": -1.17, "Te2": -1.25}, "mean_basin_volumes_Å3": {"Sc": 12.0, "Te": 40.9}}, "structure": {"cell": {"a": 15.221, "b": 4.114, "c": 7.209, "beta": 117.87}, "sites": [["Sc", "2a", 0, 0, 0], ["Sc", "4i", 0.254, 0, 0.2735], ["Te", "4i", 0.1182, 0, 0.4528], ["Te", "4i", 0.3709, 0, 0.0373]], "relaxed_in": "r²SCAN+rVV10", "starting_structure": "a calculated one from the Alexandria database"}, "ground_state": {"method": "r²SCAN+rVV10", "program": "our DFT code", "energy_above_hull_meV_per_atom": 5, "magnetic_order": "antiferromagnetic", "kind_of_order_is_decided_in_this_method": false}, "notes_on_the_results": {"notes": ["The remaining notes are on the crystal's structure and ground state.", "The crystal lies 5 meV per atom above another structure of this formula, one built by analogy with a form of Y₃Te₄, in space group Pbam.", "The magnetic order is undecided, since the lowest states are too close to rank with confidence. DFT often gives a metal weak moments that the real one lacks, so this one's may not be real."]}, "run_times": {"this_property": ["Our DFT code, r²SCAN+rVV10 single point with Bader charges (14 atoms, 240 k-points, spin-polarised): 71 s on 16 vCPUs (AMD EPYC)."]}}